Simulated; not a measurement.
{"series": "On amorphous AlF₃, a reagent hands one CH₃ to one Al atom, and leaves with one of the surface's halogen atoms", "what_changes": "the reagent", "about": "These values are gathered from the members' own records, and the series may have further members that aren't given here. A pair of members is compared in the methods that have both. The methods disagree on it if two put it in opposite orders, each by more than any stated margin, and it's otherwise too close to tell if one is within that margin. Signs are counted likewise. A percentage is null where the mean size is within the margin. Agreement between methods doesn't show that they're right.", "quantities": [{"quantity": "the barrier from the lowest earlier minimum on the surface to the saddle, in eV", "methods_and_checks": ["A model of a step in thermal atomic layer etching. Materials and reagents are varied systematically, so this pair needn't be a known or workable etch. A star marks what is bound to the surface. Each gas is the one written molecule, though some would condense or form dimers, as those of Al and Ga do strongly. Plane-wave PAW DFT on slabs in the DFT code, with no zero-point terms. A learned potential proposed the structures, r²SCAN+rVV10 converged them, and any other method is a single point on those. This sort missed our check against the temperatures at which chlorosilanes begin to exchange Cl for F on fluoride powders, which tests only an order. Over 14 cases, the path's highest point over the free reagent in r²SCAN+rVV10 put 16 of 22 like pairs (73%) in the measured order, where the mark was 75% and chance gives 50%. No other reagent or sort of surface was tested. Si(CH₃)₄, which doesn't react, lay above SiCl₄ on 5 of the 5 fluorides that have both values, where the mark was 5 of 6. No single step's measured barrier was found. RPBE has no dispersion term, so can put a state that dispersion binds, as it does a large adsorbed molecule, far too high. The methods' agreement is therefore also counted without it. A search with twice the effort and another seed led DFT to a highest saddle or a product over 0.1 eV lower in 8 of 28 repeated cases (by up to 1.19 eV), and to another sort of outcome in 3. On bare oxides alone, it found a lower one in 4 of 7. "], "members": [{"member": "Al(CH₃)₃", "note": "F* + Al(CH₃)₃ → CH₃* + AlF(CH₃)₂. Al goes to a terminal F of the same Al atom. The Al–F bond is already made at the path's start, and its forming may have a barrier. In r²SCAN+rVV10 this path's own products lie 0.5 eV above the saddle. Its own record lists a doubt.", "r²SCAN+rVV10": 0.16, "HSE06-D3(BJ)": 0.17, "rev-vdW-DF2": 0.1, "RPBE": 0.2, "ωB97M-V": 0.09}, {"member": "AlCl(CH₃)₂", "note": "F* + AlCl(CH₃)₂ → CH₃* + AlFCl(CH₃). Al goes to a terminal F of the same Al atom. The Al–F bond is already made at the path's start, and its forming may have a barrier. In r²SCAN+rVV10 this path's own products lie 0.7 eV above the saddle. No path was converged up to one of its minima, so a higher saddle may lie there. Its own record lists a doubt. It counts from the gas bound at another site.", "r²SCAN+rVV10": 1.35, "HSE06-D3(BJ)": 1.47, "rev-vdW-DF2": 1.25, "RPBE": 1.21, "ωB97M-V": 1.31}, {"member": "B(CH₃)₃", "note": "F* + B(CH₃)₃ → CH₃* + BF(CH₃)₂. B goes to a terminal F of the same Al atom. No path was converged up to one of its minima, so a higher saddle may lie there. Its own record lists a doubt.", "r²SCAN+rVV10": 1.02, "HSE06-D3(BJ)": 1.05, "rev-vdW-DF2": 0.95, "RPBE": 0.79, "ωB97M-V": 1.0}, {"member": "Si(CH₃)₄", "note": "F* + Si(CH₃)₄ → CH₃* + SiF(CH₃)₃. Si goes to a terminal F of the same Al atom. Its own record lists a doubt.", "r²SCAN+rVV10": 1.95, "HSE06-D3(BJ)": 2.04, "rev-vdW-DF2": 1.86, "RPBE": 2.07, "ωB97M-V": 1.92}], "agreement": {"margin": 0.03, "all methods but RPBE": {"on_each_member's_sign": {"agree": 4, "disagree": 0}, "on_each_pair's_order": {"agree": 6, "disagree": 0}}, "all methods": {"on_each_member's_sign": {"agree": 4, "disagree": 0}, "on_each_pair's_order": {"agree": 6, "disagree": 0}}, "HSE06-D3(BJ) against r²SCAN+rVV10": {"on_each_member's_sign": {"agree": 4, "disagree": 0}, "on_each_pair's_order": {"agree": 6, "disagree": 0}, "mean_difference": 0.0625, "mean_absolute_difference_as_percent_of_the_mean_size": 5.6, "mean_absolute_difference_in_changes_between_members_as_percent_of_their_mean_size": 6.8}, "rev-vdW-DF2 against r²SCAN+rVV10": {"on_each_member's_sign": {"agree": 4, "disagree": 0}, "on_each_pair's_order": {"agree": 6, "disagree": 0}, "mean_difference": -0.08, "mean_absolute_difference_as_percent_of_the_mean_size": 7.1, "mean_absolute_difference_in_changes_between_members_as_percent_of_their_mean_size": 2.5}, "ωB97M-V against r²SCAN+rVV10": {"on_each_member's_sign": {"agree": 4, "disagree": 0}, "on_each_pair's_order": {"agree": 6, "disagree": 0}, "mean_difference": -0.04, "mean_absolute_difference_as_percent_of_the_mean_size": 3.6, "mean_absolute_difference_in_changes_between_members_as_percent_of_their_mean_size": 2.8}, "RPBE against r²SCAN+rVV10": {"on_each_member's_sign": {"agree": 4, "disagree": 0}, "on_each_pair's_order": {"agree": 6, "disagree": 0}, "mean_difference": -0.0525, "mean_absolute_difference_as_percent_of_the_mean_size": 11.8, "mean_absolute_difference_in_changes_between_members_as_percent_of_their_mean_size": 21.6}}}, {"quantity": "the largest rise on the whole way from the reactants to the products, any desorption included, in eV", "methods_and_checks": ["A model of a step in thermal atomic layer etching. Materials and reagents are varied systematically, so this pair needn't be a known or workable etch. A star marks what is bound to the surface. Each gas is the one written molecule, though some would condense or form dimers, as those of Al and Ga do strongly. Plane-wave PAW DFT on slabs in the DFT code, with no zero-point terms. A learned potential proposed the structures, r²SCAN+rVV10 converged them, and any other method is a single point on those. This sort missed our check against the temperatures at which chlorosilanes begin to exchange Cl for F on fluoride powders, which tests only an order. Over 14 cases, the path's highest point over the free reagent in r²SCAN+rVV10 put 16 of 22 like pairs (73%) in the measured order, where the mark was 75% and chance gives 50%. No other reagent or sort of surface was tested. Si(CH₃)₄, which doesn't react, lay above SiCl₄ on 5 of the 5 fluorides that have both values, where the mark was 5 of 6. No single step's measured barrier was found. RPBE has no dispersion term, so can put a state that dispersion binds, as it does a large adsorbed molecule, far too high. The methods' agreement is therefore also counted without it. A search with twice the effort and another seed led DFT to a highest saddle or a product over 0.1 eV lower in 8 of 28 repeated cases (by up to 1.19 eV), and to another sort of outcome in 3. On bare oxides alone, it found a lower one in 4 of 7. "], "members": [{"member": "Al(CH₃)₃", "note": "F* + Al(CH₃)₃ → CH₃* + AlF(CH₃)₂. Al goes to a terminal F of the same Al atom. The Al–F bond is already made at the path's start, and its forming may have a barrier. In r²SCAN+rVV10 this path's own products lie 0.5 eV above the saddle. In r²SCAN+rVV10 it is the leaving molecule's desorption (with any later settling of the surface), after the exchange, from the most strongly bound state that a separate search found, into which no path was calculated. Along the path alone it's 1.30 eV. Its own record lists a doubt.", "r²SCAN+rVV10": 2.36, "HSE06-D3(BJ)": 2.21, "rev-vdW-DF2": 2.01, "RPBE": 1.13, "ωB97M-V": 2.28}, {"member": "AlCl(CH₃)₂", "note": "F* + AlCl(CH₃)₂ → CH₃* + AlFCl(CH₃). Al goes to a terminal F of the same Al atom. The Al–F bond is already made at the path's start, and its forming may have a barrier. In r²SCAN+rVV10 this path's own products lie 0.7 eV above the saddle. No path was converged up to one of its minima, so a higher saddle may lie there. Its own record lists a doubt. It counts from the gas bound at another site.", "r²SCAN+rVV10": 2.06, "HSE06-D3(BJ)": 2.05, "rev-vdW-DF2": 1.72, "RPBE": 1.21, "ωB97M-V": 1.97}, {"member": "B(CH₃)₃", "note": "F* + B(CH₃)₃ → CH₃* + BF(CH₃)₂. B goes to a terminal F of the same Al atom. No path was converged up to one of its minima, so a higher saddle may lie there. Its own record lists a doubt.", "r²SCAN+rVV10": 1.02, "HSE06-D3(BJ)": 1.05, "rev-vdW-DF2": 0.95, "RPBE": 1.06, "ωB97M-V": 1.0}, {"member": "Si(CH₃)₄", "note": "F* + Si(CH₃)₄ → CH₃* + SiF(CH₃)₃. Si goes to a terminal F of the same Al atom. Its own record lists a doubt.", "r²SCAN+rVV10": 1.95, "HSE06-D3(BJ)": 2.04, "rev-vdW-DF2": 1.86, "RPBE": 2.07, "ωB97M-V": 1.92}], "agreement": {"margin": 0.03, "all methods but RPBE": {"on_each_member's_sign": {"agree": 4, "disagree": 0}, "on_each_pair's_order": {"agree": 5, "disagree": 1}}, "all methods": {"on_each_member's_sign": {"agree": 4, "disagree": 0}, "on_each_pair's_order": {"agree": 3, "disagree": 3}}, "HSE06-D3(BJ) against r²SCAN+rVV10": {"on_each_member's_sign": {"agree": 4, "disagree": 0}, "on_each_pair's_order": {"agree": 5, "disagree": 0, "too_close_to_tell": 1}, "mean_difference": -0.01, "mean_absolute_difference_as_percent_of_the_mean_size": 3.8, "mean_absolute_difference_in_changes_between_members_as_percent_of_their_mean_size": 18.4}, "rev-vdW-DF2 against r²SCAN+rVV10": {"on_each_member's_sign": {"agree": 4, "disagree": 0}, "on_each_pair's_order": {"agree": 5, "disagree": 1}, "mean_difference": -0.213, "mean_absolute_difference_as_percent_of_the_mean_size": 11.5, "mean_absolute_difference_in_changes_between_members_as_percent_of_their_mean_size": 26.4}, "ωB97M-V against r²SCAN+rVV10": {"on_each_member's_sign": {"agree": 4, "disagree": 0}, "on_each_pair's_order": {"agree": 6, "disagree": 0}, "mean_difference": -0.055, "mean_absolute_difference_as_percent_of_the_mean_size": 3.0, "mean_absolute_difference_in_changes_between_members_as_percent_of_their_mean_size": 6.3}, "RPBE against r²SCAN+rVV10": {"on_each_member's_sign": {"agree": 4, "disagree": 0}, "on_each_pair's_order": {"agree": 3, "disagree": 3}, "mean_difference": -0.48, "mean_absolute_difference_as_percent_of_the_mean_size": 30.3, "mean_absolute_difference_in_changes_between_members_as_percent_of_their_mean_size": 119.6}}}, {"quantity": "the saddle's energy from the gas, in eV", "methods_and_checks": ["A model of a step in thermal atomic layer etching. Materials and reagents are varied systematically, so this pair needn't be a known or workable etch. A star marks what is bound to the surface. Each gas is the one written molecule, though some would condense or form dimers, as those of Al and Ga do strongly. Plane-wave PAW DFT on slabs in the DFT code, with no zero-point terms. A learned potential proposed the structures, r²SCAN+rVV10 converged them, and any other method is a single point on those. This sort missed our check against the temperatures at which chlorosilanes begin to exchange Cl for F on fluoride powders, which tests only an order. Over 14 cases, the path's highest point over the free reagent in r²SCAN+rVV10 put 16 of 22 like pairs (73%) in the measured order, where the mark was 75% and chance gives 50%. No other reagent or sort of surface was tested. Si(CH₃)₄, which doesn't react, lay above SiCl₄ on 5 of the 5 fluorides that have both values, where the mark was 5 of 6. No single step's measured barrier was found. RPBE has no dispersion term, so can put a state that dispersion binds, as it does a large adsorbed molecule, far too high. The methods' agreement is therefore also counted without it. A search with twice the effort and another seed led DFT to a highest saddle or a product over 0.1 eV lower in 8 of 28 repeated cases (by up to 1.19 eV), and to another sort of outcome in 3. On bare oxides alone, it found a lower one in 4 of 7. "], "members": [{"member": "Al(CH₃)₃", "note": "F* + Al(CH₃)₃ → CH₃* + AlF(CH₃)₂. Al goes to a terminal F of the same Al atom. The Al–F bond is already made at the path's start, and its forming may have a barrier. In r²SCAN+rVV10 this path's own products lie 0.5 eV above the saddle. Its own record lists a doubt.", "r²SCAN+rVV10": -0.72, "HSE06-D3(BJ)": -0.65, "rev-vdW-DF2": -0.53, "RPBE": 0.02, "ωB97M-V": -0.68}, {"member": "AlCl(CH₃)₂", "note": "F* + AlCl(CH₃)₂ → CH₃* + AlFCl(CH₃). Al goes to a terminal F of the same Al atom. The Al–F bond is already made at the path's start, and its forming may have a barrier. In r²SCAN+rVV10 this path's own products lie 0.7 eV above the saddle. No path was converged up to one of its minima, so a higher saddle may lie there. Its own record lists a doubt.", "r²SCAN+rVV10": -0.78, "HSE06-D3(BJ)": -0.66, "rev-vdW-DF2": -0.59, "RPBE": 0.16, "ωB97M-V": -0.76}, {"member": "B(CH₃)₃", "note": "F* + B(CH₃)₃ → CH₃* + BF(CH₃)₂. B goes to a terminal F of the same Al atom. No path was converged up to one of its minima, so a higher saddle may lie there. Its own record lists a doubt.", "r²SCAN+rVV10": 0.38, "HSE06-D3(BJ)": 0.47, "rev-vdW-DF2": 0.46, "RPBE": 1.06, "ωB97M-V": 0.38}, {"member": "Si(CH₃)₄", "note": "F* + Si(CH₃)₄ → CH₃* + SiF(CH₃)₃. Si goes to a terminal F of the same Al atom. Its own record lists a doubt.", "r²SCAN+rVV10": 1.25, "HSE06-D3(BJ)": 1.33, "rev-vdW-DF2": 1.3, "RPBE": 2.07, "ωB97M-V": 1.25}], "agreement": {"margin": 0.03, "all methods but RPBE": {"on_each_member's_sign": {"agree": 4, "disagree": 0}, "on_each_pair's_order": {"agree": 5, "disagree": 0, "too_close_to_tell": 1}}, "all methods": {"on_each_member's_sign": {"agree": 2, "disagree": 1, "too_close_to_tell": 1}, "on_each_pair's_order": {"agree": 5, "disagree": 1}}, "HSE06-D3(BJ) against r²SCAN+rVV10": {"on_each_member's_sign": {"agree": 4, "disagree": 0}, "on_each_pair's_order": {"agree": 5, "disagree": 0, "too_close_to_tell": 1}, "mean_difference": 0.09, "mean_absolute_difference_as_percent_of_the_mean_size": 11.5, "mean_absolute_difference_in_changes_between_members_as_percent_of_their_mean_size": 2.2}, "rev-vdW-DF2 against r²SCAN+rVV10": {"on_each_member's_sign": {"agree": 4, "disagree": 0}, "on_each_pair's_order": {"agree": 6, "disagree": 0}, "mean_difference": 0.128, "mean_absolute_difference_as_percent_of_the_mean_size": 16.3, "mean_absolute_difference_in_changes_between_members_as_percent_of_their_mean_size": 7.4}, "ωB97M-V against r²SCAN+rVV10": {"on_each_member's_sign": {"agree": 4, "disagree": 0}, "on_each_pair's_order": {"agree": 6, "disagree": 0}, "mean_difference": 0.015, "mean_absolute_difference_as_percent_of_the_mean_size": 1.9, "mean_absolute_difference_in_changes_between_members_as_percent_of_their_mean_size": 1.9}, "RPBE against r²SCAN+rVV10": {"on_each_member's_sign": {"agree": 2, "disagree": 1, "too_close_to_tell": 1}, "on_each_pair's_order": {"agree": 5, "disagree": 1}, "mean_difference": 0.795, "mean_absolute_difference_as_percent_of_the_mean_size": 101.6, "mean_absolute_difference_in_changes_between_members_as_percent_of_their_mean_size": 12.0}}}, {"quantity": "the adsorption energy, in eV", "methods_and_checks": ["A model of a step in thermal atomic layer etching. Materials and reagents are varied systematically, so this pair needn't be a known or workable etch. A star marks what is bound to the surface. Each gas is the one written molecule, though some would condense or form dimers, as those of Al and Ga do strongly. Plane-wave PAW DFT on slabs in the DFT code, with no zero-point terms. A learned potential proposed the structures, r²SCAN+rVV10 converged them, and any other method is a single point on those. This sort missed our check against the temperatures at which chlorosilanes begin to exchange Cl for F on fluoride powders, which tests only an order. Over 14 cases, the path's highest point over the free reagent in r²SCAN+rVV10 put 16 of 22 like pairs (73%) in the measured order, where the mark was 75% and chance gives 50%. No other reagent or sort of surface was tested. Si(CH₃)₄, which doesn't react, lay above SiCl₄ on 5 of the 5 fluorides that have both values, where the mark was 5 of 6. No single step's measured barrier was found. RPBE has no dispersion term, so can put a state that dispersion binds, as it does a large adsorbed molecule, far too high. The methods' agreement is therefore also counted without it. A search with twice the effort and another seed led DFT to a highest saddle or a product over 0.1 eV lower in 8 of 28 repeated cases (by up to 1.19 eV), and to another sort of outcome in 3. On bare oxides alone, it found a lower one in 4 of 7. "], "members": [{"member": "Al(CH₃)₃", "note": "F* + Al(CH₃)₃ → CH₃* + AlF(CH₃)₂. The gas is bound as an adduct, by its Al to the surface's F. Its own record lists a doubt.", "r²SCAN+rVV10": -1.15, "HSE06-D3(BJ)": -1.05, "rev-vdW-DF2": -0.94, "RPBE": -0.33, "ωB97M-V": -1.09}, {"member": "AlCl(CH₃)₂", "note": "F* + AlCl(CH₃)₂ → CH₃* + AlFCl(CH₃). The gas is bound as an adduct, by its Al to the surface's F. Its own record lists a doubt.", "r²SCAN+rVV10": -2.12, "HSE06-D3(BJ)": -2.13, "rev-vdW-DF2": -1.84, "RPBE": -1.05, "ωB97M-V": -2.07}, {"member": "B(CH₃)₃", "note": "F* + B(CH₃)₃ → CH₃* + BF(CH₃)₂. Its own record lists a doubt.", "r²SCAN+rVV10": -0.64, "HSE06-D3(BJ)": -0.58, "rev-vdW-DF2": -0.49, "RPBE": 0.27, "ωB97M-V": -0.62}, {"member": "Si(CH₃)₄", "note": "F* + Si(CH₃)₄ → CH₃* + SiF(CH₃)₃. Its own record lists a doubt.", "r²SCAN+rVV10": -0.7, "HSE06-D3(BJ)": -0.71, "rev-vdW-DF2": -0.56, "RPBE": 0.0, "ωB97M-V": -0.68}], "agreement": {"margin": 0.03, "all methods but RPBE": {"on_each_member's_sign": {"agree": 4, "disagree": 0}, "on_each_pair's_order": {"agree": 6, "disagree": 0}}, "all methods": {"on_each_member's_sign": {"agree": 2, "disagree": 1, "too_close_to_tell": 1}, "on_each_pair's_order": {"agree": 6, "disagree": 0}}, "HSE06-D3(BJ) against r²SCAN+rVV10": {"on_each_member's_sign": {"agree": 4, "disagree": 0}, "on_each_pair's_order": {"agree": 6, "disagree": 0}, "mean_difference": 0.035, "mean_absolute_difference_as_percent_of_the_mean_size": 3.9, "mean_absolute_difference_in_changes_between_members_as_percent_of_their_mean_size": 8.2}, "rev-vdW-DF2 against r²SCAN+rVV10": {"on_each_member's_sign": {"agree": 4, "disagree": 0}, "on_each_pair's_order": {"agree": 6, "disagree": 0}, "mean_difference": 0.195, "mean_absolute_difference_as_percent_of_the_mean_size": 16.9, "mean_absolute_difference_in_changes_between_members_as_percent_of_their_mean_size": 9.8}, "ωB97M-V against r²SCAN+rVV10": {"on_each_member's_sign": {"agree": 4, "disagree": 0}, "on_each_pair's_order": {"agree": 6, "disagree": 0}, "mean_difference": 0.0375, "mean_absolute_difference_as_percent_of_the_mean_size": 3.3, "mean_absolute_difference_in_changes_between_members_as_percent_of_their_mean_size": 3.1}, "RPBE against r²SCAN+rVV10": {"on_each_member's_sign": {"agree": 2, "disagree": 1, "too_close_to_tell": 1}, "on_each_pair's_order": {"agree": 6, "disagree": 0}, "mean_difference": 0.875, "mean_absolute_difference_as_percent_of_the_mean_size": 75.9, "mean_absolute_difference_in_changes_between_members_as_percent_of_their_mean_size": 24.5}}}, {"quantity": "the reaction energy, in eV", "methods_and_checks": ["A model of a step in thermal atomic layer etching. Materials and reagents are varied systematically, so this pair needn't be a known or workable etch. A star marks what is bound to the surface. Each gas is the one written molecule, though some would condense or form dimers, as those of Al and Ga do strongly. Plane-wave PAW DFT on slabs in the DFT code, with no zero-point terms. A learned potential proposed the structures, r²SCAN+rVV10 converged them, and any other method is a single point on those. This sort missed our check against the temperatures at which chlorosilanes begin to exchange Cl for F on fluoride powders, which tests only an order. Over 14 cases, the path's highest point over the free reagent in r²SCAN+rVV10 put 16 of 22 like pairs (73%) in the measured order, where the mark was 75% and chance gives 50%. No other reagent or sort of surface was tested. Si(CH₃)₄, which doesn't react, lay above SiCl₄ on 5 of the 5 fluorides that have both values, where the mark was 5 of 6. No single step's measured barrier was found. RPBE has no dispersion term, so can put a state that dispersion binds, as it does a large adsorbed molecule, far too high. The methods' agreement is therefore also counted without it. A search with twice the effort and another seed led DFT to a highest saddle or a product over 0.1 eV lower in 8 of 28 repeated cases (by up to 1.19 eV), and to another sort of outcome in 3. On bare oxides alone, it found a lower one in 4 of 7. "], "members": [{"member": "Al(CH₃)₃", "note": "F* + Al(CH₃)₃ → CH₃* + AlF(CH₃)₂. Its own record lists a doubt.", "r²SCAN+rVV10": -0.22, "HSE06-D3(BJ)": -0.24, "rev-vdW-DF2": -0.29, "RPBE": -0.25, "ωB97M-V": -0.26}, {"member": "AlCl(CH₃)₂", "note": "F* + AlCl(CH₃)₂ → CH₃* + AlFCl(CH₃). Its own record lists a doubt.", "r²SCAN+rVV10": -0.06, "HSE06-D3(BJ)": -0.08, "rev-vdW-DF2": -0.12, "RPBE": -0.09, "ωB97M-V": -0.1}, {"member": "B(CH₃)₃", "note": "F* + B(CH₃)₃ → CH₃* + BF(CH₃)₂. Its own record lists a doubt.", "r²SCAN+rVV10": 0.31, "HSE06-D3(BJ)": 0.25, "rev-vdW-DF2": 0.24, "RPBE": 0.24, "ωB97M-V": 0.25}, {"member": "Si(CH₃)₄", "note": "F* + Si(CH₃)₄ → CH₃* + SiF(CH₃)₃. Its own record lists a doubt.", "r²SCAN+rVV10": 0.25, "HSE06-D3(BJ)": 0.24, "rev-vdW-DF2": 0.22, "RPBE": 0.23, "ωB97M-V": 0.21}], "agreement": {"margin": 0.03, "all methods but RPBE": {"on_each_member's_sign": {"agree": 4, "disagree": 0}, "on_each_pair's_order": {"agree": 5, "disagree": 0, "too_close_to_tell": 1}}, "all methods": {"on_each_member's_sign": {"agree": 4, "disagree": 0}, "on_each_pair's_order": {"agree": 5, "disagree": 0, "too_close_to_tell": 1}}, "HSE06-D3(BJ) against r²SCAN+rVV10": {"on_each_member's_sign": {"agree": 4, "disagree": 0}, "on_each_pair's_order": {"agree": 5, "disagree": 0, "too_close_to_tell": 1}, "mean_difference": -0.0275, "mean_absolute_difference_as_percent_of_the_mean_size": 13.1, "mean_absolute_difference_in_changes_between_members_as_percent_of_their_mean_size": 7.9}, "rev-vdW-DF2 against r²SCAN+rVV10": {"on_each_member's_sign": {"agree": 4, "disagree": 0}, "on_each_pair's_order": {"agree": 5, "disagree": 0, "too_close_to_tell": 1}, "mean_difference": -0.0575, "mean_absolute_difference_as_percent_of_the_mean_size": 27.4, "mean_absolute_difference_in_changes_between_members_as_percent_of_their_mean_size": 6.8}, "ωB97M-V against r²SCAN+rVV10": {"on_each_member's_sign": {"agree": 4, "disagree": 0}, "on_each_pair's_order": {"agree": 6, "disagree": 0}, "mean_difference": -0.045, "mean_absolute_difference_as_percent_of_the_mean_size": 21.4, "mean_absolute_difference_in_changes_between_members_as_percent_of_their_mean_size": 3.2}, "RPBE against r²SCAN+rVV10": {"on_each_member's_sign": {"agree": 4, "disagree": 0}, "on_each_pair's_order": {"agree": 5, "disagree": 0, "too_close_to_tell": 1}, "mean_difference": -0.0375, "mean_absolute_difference_as_percent_of_the_mean_size": 17.9, "mean_absolute_difference_in_changes_between_members_as_percent_of_their_mean_size": 7.9}}}]}